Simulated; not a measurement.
{"fragment": "cyclo[CCCCHCHCH]", "formula": "C6H3", "face": "Mo(321)", "about": "Part of a network of reactions for the thermal atomic layer deposition of Mo on itself. The slab was cut from the crystal at rev-vdW-DF2's lattice (a = 3.149 Å), and is 8.2 Å thick, with its lowest 45% of atoms held. It has narrow (110) terraces, between close-packed steps. In rev-vdW-DF2's tests of this slab with Cl, CO and an adatom, a finer k-mesh than the energies' moved an energy of adsorption by up to 0.02 eV (0.9%), a wider cell (where the site was the same) by 0.010 eV (0.5%), and more held layers by 0.007 eV (0.4%), where the percentages are of those energies' mean size.", "method": "Plane-wave PAW DFT. rev-vdW-DF2 made the structures and vibrations, from starts that learned potentials proposed, and r²SCAN+rVV10, optB88-vdW and RPBE are single points on those structures. optB88-vdW is close kin to rev-vdW-DF2, so their agreement shows little, and RPBE has no dispersion, so it binds large fragments too weakly. A star marks what is adsorbed. Each fragment is alone in its cell on a clean face, where a film that grows is crowded and rough. Energies are electronic, with no zero-point energy unless they say so. The slab is Mo66, with its lowest 30 atoms held, in a cell of 1.11 nm² by 25 Å, with a dipole correction. Its k-mesh is 2×2 shifted for structures and 3×3 for energies, which are extrapolated from a Gaussian smearing of 0.2 eV. Each energy had a search for lower electronic states. rev-vdW-DF2's also tested for a magnet, and the other methods have spin only where it found one. Free molecules and solids were relaxed in rev-vdW-DF2 too, in cells and meshes of their own, and each method has one cutoff for them and the slab. Atoms count as bonded within 1.22 times the sum of their covalent radii plus 0.1 Å, and hollows of different stacking aren't told apart. Wavenumbers are with the slab held still, so by the reduced mass the stretch of a bond to one of its atoms is too low, by up to about half where that atom is much the lighter.", "search": "The learned potential PET-MAD relaxed 112 starts, which were made by docking it at random sites. It then tried 96 changes to the lowest. Another learned potential relaxed 144 more starts. DFT relaxed 5 of the proposed structures.", "known_errors": ["Against 9 binding energies of H, O and small molecules on Ru, Rh and Ir, derived from measurements, the mean absolute error was 0.33 eV (29% of the mean size) in rev-vdW-DF2, 0.49 (43%) in r²SCAN+rVV10, 0.33 (29%) in optB88-vdW and 0.29 (25%) in RPBE. In rev-vdW-DF2, all of them were too strong. RPBE's error is mostly that of NH₃ and two alkanes, which it binds too weakly or not at all. In rev-vdW-DF2, 7 differences between them of over 0.2 eV (0.61 on average) were 25% off, and 100% had the right sign. So rev-vdW-DF2 missed our pass mark (0.2 eV and 25%, with differences under 50% off and 85% right in sign). Trends between faces are barely tested. No measured case had a halogen, a precursor or a large ligand, or was on Mo or a compound.", "A random 75 early fragments were searched again, about three times as hard and from another seed. In rev-vdW-DF2 that found a state over 0.1 eV lower (3% of a mean formation energy) in 6 of them, by at most 0.8 eV. The larger ones among them had had about 50 to 65 starts on PET-MAD, where later ones have 112."], "first_starts_that_became_something_else_on_PET-MAD": {"cyclo[CCCCHCCH]* + H*": 2, "cyclo[CCCCCHCH]* + H*": 1, "CHCCHCCC* + H*": 1, "CHCHCHCCC*": 1}, "formation_energy_eV": {"reaction": "6 CH4(g) → cyclo[CCCCHCHCH]* + 10.5 H2(g)", "rev-vdW-DF2": 5.32, "r²SCAN+rVV10": 6.08, "optB88-vdW": 5.54, "RPBE": 7.46, "range": "2.14 eV, 35% of their mean size (0.76 eV without RPBE)", "signs": "agree"}, "in_rev-vdW-DF2": {"bonded": "C to 3 Mo (×2); C to 1 Mo (×2); C to 2 Mo; C to 4 Mo", "bonds_to_the_slab_Å": {"C1–Mo(s)": [2.12, 2.14, 2.16], "C2–Mo(s)": [2.18, 2.44, 2.66], "C3–Mo(s)": [2.22], "C5–Mo(s)": [2.58, 2.63], "C7–Mo(s)": [2.22], "C9–Mo(s)": [2.26, 2.33, 2.43, 2.67]}, "own_bonds_Å": {"C1–C2": 1.42, "C2–C3": 1.46, "C3–H4": 1.09, "C3–C5": 1.47, "C5–H6": 1.09, "C5–C7": 1.45, "C7–H8": 1.09, "C1–C9": 1.46, "C7–C9": 1.45}, "bader_charge_e": -1.95, "bader_charges_e": {"C1": -0.68, "C2": -0.43, "C3": -0.18, "H4": 0.04, "C5": -0.17, "H6": 0.04, "C7": -0.17, "H8": 0.05, "C9": -0.46}, "work_function_eV": {"clean": 4.45, "with_it": 4.12}, "d_band_centre_of_the_bonded_atoms_when_clean_eV": -0.2, "largest_move_of_a_slab_atom_Å": 0.18, "wavenumbers_cm-1": "162 178 208 266 274 307 449 459 545 560 601 666 670 831 858 895 908 994 1093 1139 1220 1260 1302 1346 3036 3039 3067", "poses_and_their_eV_above_it_on_the_structures_mesh": [["C to 3 Mo (×2); C to 1 Mo (×2); C to 2 Mo; C to 4 Mo", 0.0], ["C to 3 Mo; C to 4 Mo; C to 1 Mo (×3); C to 2 Mo", 0.25], ["C to 3 Mo (×2); C to 2 Mo; C to 1 Mo (×3)", 0.36]], "structure_Å": "C1 0.00 0.00 0.26; C2 -1.26 0.55 0.63; C3 -1.97 -0.19 1.66; H4 -2.67 0.33 2.33; C5 -1.42 -1.48 2.08; H6 -1.88 -1.94 2.96; C7 -0.11 -1.96 1.69; H8 0.43 -2.65 2.34; C9 0.49 -1.35 0.53; Mo(s) -1.07 -0.60 -1.52; Mo(s) -0.13 1.96 -0.60; Mo(s) 1.90 -0.06 -0.67; Mo(s) -3.06 -1.34 0.10; Mo(s) -1.08 -3.15 0.08; Mo(s) 1.04 -2.48 -1.44"}, "run_times": ["a search for a fragment's poses with the learned potential PET-MAD (75 atoms): 905 s on 16 vCPUs (Intel Xeon).", "relaxations with a learned potential, and not DFT (75 atoms): 27 s on one shared H100.", "rev-vdW-DF2 relaxation of a slab, 6 runs (66 to 75 atoms): 29 to 292 s each on 16 vCPUs (AMD EPYC, Intel Xeon).", "rev-vdW-DF2 single point on a slab, with a search for lower electronic states, 3 runs (66 to 75 atoms): 16 to 851 s each on 16 vCPUs (AMD EPYC, Intel Xeon).", "r²SCAN+rVV10 single point on a slab, with a search for lower electronic states, 2 runs (66 to 75 atoms): 117 to 177 s each on 16 vCPUs (AMD EPYC).", "optB88-vdW single point on a slab, with a search for lower electronic states, 2 runs (66 to 75 atoms): 36 to 75 s each on 16 vCPUs (AMD EPYC).", "RPBE single point on a slab, with a search for lower electronic states, 2 runs (66 to 75 atoms): 34 to 154 s each on 16 vCPUs (AMD EPYC, Intel Xeon).", "rev-vdW-DF2 force constants of an adsorbate by finite differences in the DFT code, 2 runs (75 atoms): 415 to 581 s each on 16 vCPUs (AMD EPYC)."]}